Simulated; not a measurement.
{"formula": "LaY4", "space_group": "R-3m", "property": "magnetic moments under pressure", "method": {"name": "r²SCAN, from cells of slightly less and more volume with the shape and atoms relaxed, at 0 K", "program": "dft", "known_error": "In our tests of r²SCAN on three strongly magnetic metals, the net moment's fall with pressure was within 12% of the measured one in two of them, but three times too small in YFe₂, and in 29 crystals whose d ln m/d ln V was 1 or more, another meta-GGA found no magnetic order in half, and typically differed by a factor of two in the rest."}, "notes": ["The remaining notes are on the crystal's structure and ground state.", "r²SCAN can give a metal moments that are too large, or that the real one lacks, and can choose the wrong order."], "caution": "Some of these results are doubtful; see the notes after them.", "values": {"log_moment_slope_with_log_volume": 0.66, "hydrostatic_bulk_modulus_GPa": 35.7}, "structure": {"cell": {"a": 3.648, "c": 44.661}, "sites": [["La", "3a", 0, 0, 0], ["Y", "6c", 0, 0, 0.2007], ["Y", "6c", 0, 0, 0.4004]], "relaxed_in": "r²SCAN", "starting_structure": "a calculated one from the Alexandria database"}, "ground_state": {"method": "r²SCAN", "program": "dft", "energy_above_hull_meV_per_atom": 38, "magnetic_order": "antiferromagnetic"}, "notes_on_the_results": {"notes": ["With 2% less and more volume (steps of 0.02 in ln V), and the shape and atoms relaxed, in the same magnetic order, the pressure changes by +0.73 and −0.69 GPa, which is a bulk modulus of 35.7 GPa. Each 1% of volume changes a by 0.32% and c by 0.35%.", "The integral of the spin density's size, which is 0.66 μB per atom, changes by −1.46% when squeezed and by +1.17% when stretched, so d ln m/d ln V is 0.66.", "Its elastic constants didn't settle whether the structure is mechanically stable, and these results are for it with its symmetry kept."]}, "run_times": {"this_property": ["r²SCAN relaxation in a fixed cell, 7 runs (5 atoms, 675 k-points, spin-polarised): from 27 s (2 steps) to 62 s (3 steps) on 16 vCPUs (Intel Xeon), summing to 4.9 min."]}}